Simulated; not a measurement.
{"formula": "SrEuCl2F2", "space_group": "P4mm", "property": "effective masses", "method": {"name": "r²SCAN without spin–orbit coupling or phonons, as the bare bands' conductivity masses, averaged over each edge's carriers at 300 K", "program": "The DFT code and BoltzTraP2 26.3.1", "known_error": "We have no test on magnets or on bands as narrow as its holes', whose masses depend strongly on the functional, and whose real carriers often hop as small polarons."}, "notes": ["A carrier's mass is the harmonic mean over directions.", "The distance to the next band is the least at one k-point, among the states within 0.1 eV of the edge.", "A density-of-states mass is that of one band with both spins which would hold as many carriers.", "Spin–orbit coupling on its heavy atoms can change the masses markedly.", "The moments are held in their order, which a real crystal may have lost at 300 K. Another order, even of nearly the same energy, can halve or double a heavy mass.", "Values are capped at 50 mₑ. A heavier mass is only rough, and the interpolation's noise can make it far too light.", "r²SCAN puts europium's filled 4f states too high, so the holes here may be theirs where a real crystal's aren't.", "The remaining notes are on the crystal's structure and ground state.", "r²SCAN can make the volume of a compound of divalent Eu 5% too small.", "r²SCAN puts europium's filled 4f states too high, so the real gap may be much wider than r²SCAN's.", "r²SCAN can choose the wrong magnetic order, or give one to a crystal that really has none."], "caution": "Some of these results are doubtful; see the notes after them.", "structure": {"cell": {"a": 4.106, "c": 6.98}, "sites": [["Sr", "1a", 0, 0, 0], ["Eu", "1b", 0.5, 0.5, 0.4053], ["Cl", "1a", 0, 0, 0.5536], ["Cl", "1b", 0.5, 0.5, 0.8445], ["F", "2c", 0.5, 0, 0.2008]], "relaxed_in": "r²SCAN", "starting_structure": "a calculated one from the Open Quantum Materials Database"}, "values": {"electron_mass_mₑ": 0.61, "electron_masses_by_direction_mₑ": {"in the ab plane": 0.51, "along c": 1.0}, "electron_density_of_states_mass_mₑ": 0.4, "effective_density_of_conduction_states_at_300_K_per_cm3": 6.4e+18, "conduction_bottom_at": "Γ", "distance_to_the_next_conduction_band_of_its_spin_eV": 0.64, "distance_to_the_conduction_bottom_of_the_other_spin_eV": 0.19, "hole_mass_mₑ": "over 50", "hole_masses_by_direction_mₑ": {"in the ab plane": "over 50", "along c": "over 50"}, "hole_density_of_states_mass_mₑ": 32, "effective_density_of_valence_states_at_300_K_per_cm3": 4.6e+21, "valence_top_at": "A", "distance_to_the_next_valence_band_of_its_spin_eV": 0.0, "distance_to_the_valence_top_of_the_other_spin_eV": "over 3"}, "ground_state": {"method": "r²SCAN", "program": "dft", "energy_above_hull_meV_per_atom": 0, "magnetic_order": "ferromagnetic", "kind_of_order_is_decided_in_this_method": false}, "notes_on_the_results": {"notes": ["Holes, whose edge lies at A: 98 mₑ in the ab plane and 1100 along c, with a harmonic mean of 140. Their density-of-states mass, that of one band with both spins which would hold as many carriers as all their valleys do, is 32.1 mₑ. At the edge's own wavevector, the next band of its spin lies 0.11 eV lower. Among the states within 0.1 eV of the edge, that vertical distance falls to zero. The other spin's edge lies about 4.96 eV lower.", "The gap of these bands, 1.28 eV, is well under HSE06's, 3.36, so their edges may be other states than the real ones, or have other shapes.", "The remaining notes are on the crystal's structure and ground state.", "The magnetic order is undecided, since the lowest states are too close to rank with confidence.", "The gap depends on the order: in r²SCAN and on the same k-points, another state, with opposed spins and no net moment, has a gap that is 0.07 eV wider."]}, "run_times": {"this_property": ["r²SCAN single point with band energies, 5 runs (6 atoms, 392 k-points, spin-polarised): from 9 s (bands at 3 k-points) to 49 s (bands at 73 k-points) on 4 vCPUs, summing to 2.7 min.", "r²SCAN single point with band energies, 2 runs (6 atoms, 392 k-points, bands at 320 k-points, spin-polarised): 13 to 17 s each on 16 vCPUs (AMD EPYC).", "BoltzTraP2, band interpolation and Boltzmann transport (6 atoms, 9 bands, 146 irreducible k-points): 16 s on 4 vCPUs (AMD EPYC).", "Together these used 20 vCPU-minutes."]}}